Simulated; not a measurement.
{"fragment": "Cl", "formula": "Cl", "covered_by": "Al*, 16 in the cell, or 13.8 a nm²", "face": "Al₃Sc(111)", "about": "Part of a network of reactions for the thermal atomic layer deposition of Al3Sc on itself. The slab was cut from the crystal at rev-vdW-DF2's lattice (a = 4.094 Å), and is 7.3 Å thick, with its lowest 50% of atoms held and Al and Sc outermost. In rev-vdW-DF2 it had the lowest surface energy of 9 endings of 5 low-index faces that aren't polar, each in its smallest cell, at chemical potentials midway between those of the film's equilibria with its two neighbouring solids. In rev-vdW-DF2's tests of this slab with Cl, CO and an adatom, a finer k-mesh than the energies' moved an energy of adsorption by up to 0.03 eV (2.3%), a wider cell (where the site was the same) by 0.04 eV (2.8%), and more held layers by 0.11 eV (7.6%), where the percentages are of those energies' mean size.", "method": "Plane-wave PAW DFT in our DFT code. rev-vdW-DF2 made the structures and vibrations, from starts that learned potentials proposed, and r²SCAN+rVV10, optB88-vdW and RPBE are single points on those structures. optB88-vdW is close kin to rev-vdW-DF2, so their agreement shows little. RPBE has no dispersion, so it binds large fragments too weakly, to the slab and to each other. A star marks what is adsorbed. Energies are electronic, with no zero-point energy unless they say so. PET-MAD ran with D3 dispersion. The slab is Al48Sc16, with its lowest 32 atoms held, in a cell of 1.16 nm² by 25 Å, with a dipole correction. Its k-mesh is 2×2 shifted for structures and 3×3 shifted for energies, which are extrapolated from a Gaussian smearing of 0.2 eV. Each energy had a search for lower electronic states. rev-vdW-DF2's also tested for a magnet, and the other methods have spin only where it found one. In a bond or a structure the slab's atoms are marked (s) and the layer's (l), and z is from the slab's highest atom under the layer alone. Atoms count as bonded within 1.22 times the sum of their covalent radii plus 0.1 Å, and hollows of different stacking aren't told apart. Wavenumbers are with the slab held still, so by the reduced mass the stretch of a bond to one of its atoms is too low, by up to about half where that atom is much the lighter. The layer is held still too, so the stretch of a heavy atom's bond to one of its light atoms can be several times too low. The layer serves as the surface. Its atoms stay near their places in the lowest arrangement found in which all touch the slab, and none of the slab's moves by over about 1.8 Å. Each energy is taken against that layer alone. Whatever the equation names is added to the whole layer. Whether such a layer would form, or last at a process's temperature, isn't tested here.", "the_layer_alone_in_rev-vdW-DF2": {"copies_by_their_bonds": {"Al to 2 Al and 1 Sc": 12, "Al to 3 Al": 4}, "contacts_of_bonding_length_between_copies": {"Al–Al": 48}}, "known_errors": ["Against 9 binding energies of H, O and small molecules on Ru, Rh and Ir, derived from measurements, the mean absolute error was 0.33 eV (29% of the mean size) in rev-vdW-DF2, 0.49 (43%) in r²SCAN+rVV10, 0.33 (29%) in optB88-vdW and 0.29 (25%) in RPBE. In rev-vdW-DF2, all of them were too strong. RPBE's error is mostly that of NH₃ and two alkanes, which it binds too weakly or not at all. In rev-vdW-DF2, 7 differences between them of over 0.2 eV (0.61 on average) were 25% off, and 100% had the right sign. So rev-vdW-DF2 missed our pass mark (0.2 eV and 25%, with differences under 50% off and 85% right in sign). Trends between faces are barely tested. No measured case had a halogen, a precursor or a large ligand, or was on Mo or a compound.", "That check is of clean faces. Among spectators only two values were checked, water's binding among O on Ru and CO's barrier to burning among O on Rh (with 0.44 of a layer, against the measured 0.5), and the mean absolute error was 0.18 eV (20% of the mean size) in rev-vdW-DF2, 0.33 (37%) in r²SCAN+rVV10, 0.18 (21%) in optB88-vdW and 0.27 (30%) in RPBE. These are too few for a pass.", "A lower arrangement may exist. A fragment that is no step's reactant has seldom had such a start.", "Of 161 random states and tops on covered faces, a search twice as long from another seed found one lower by over 0.1 eV for 29 (18%), by 1.12 eV at most, and only a higher one for 25. It found one for 1 of the 2 that had none.", "In 14 random cases with no spin in the narrower cells, VASP's r²SCAN+rVV10 gave the saddles' heights over their two ends within 0.008 eV of this program's on average (1.0% of their mean size), and 0.04 eV at worst."], "search": "The learned potential PET-MAD relaxed 32 starts. Another learned potential relaxed the lowest again, with more starts. DFT relaxed 5 of the proposed structures.", "reaction": "Cl(g) → Cl*", "its_energy_eV": {"covered": {"rev-vdW-DF2": -3.65, "r²SCAN+rVV10": -3.68, "optB88-vdW": -3.66, "RPBE": -3.22, "range": "0.46 eV, 13% of their mean size (0.03 eV without RPBE)", "signs": "agree"}, "clean": {"rev-vdW-DF2": -4.02, "r²SCAN+rVV10": -4.07, "optB88-vdW": -4.02, "RPBE": -3.52}}, "rise_from_the_clean_face_eV": {"rev-vdW-DF2": 0.37, "r²SCAN+rVV10": 0.39, "optB88-vdW": 0.36, "RPBE": 0.3, "range": "0.09 eV, 25% of their mean size (0.03 eV without RPBE)", "signs": "agree"}, "in_rev-vdW-DF2": {"bonded": "Cl to 1 Al", "bonded_on_the_clean_face": "Cl to 1 Al and 1 Sc", "bonds_to_the_slab_Å": {"Cl1–Al(l)": [2.22]}, "bader_charge_e": -0.83, "work_function_eV": {"the_layer_alone": 4.29, "with_it": 4.62}, "structure_Å": "Cl1 0.00 0.00 4.60; Al(l) -0.13 -0.56 2.46"}, "run_times": ["a search for a fragment's layers with the learned potential PET-MAD (84 atoms): 1,716 s on 16 vCPUs (AMD EPYC).", "anneals by molecular dynamics, and relaxations with a learned potential, and not DFT (80 atoms): 52 s on one shared H100.", "relaxations with a learned potential, and not DFT, 2 runs (80 to 81 atoms): 1 to 5 s each on one shared H100.", "rev-vdW-DF2 relaxation of a slab in our DFT code, 8 runs (80 to 81 atoms): 29 to 76 s each on 16 vCPUs (AMD EPYC, Intel Xeon).", "rev-vdW-DF2 single point on a slab in our DFT code, with a search for lower electronic states, 4 runs (80 to 81 atoms): 14 to 259 s each on 16 vCPUs (AMD EPYC).", "a search for a fragment's poses with the learned potential PET-MAD (81 atoms): 66 s on 16 vCPUs (Intel Xeon).", "r²SCAN+rVV10 single point on a slab in our DFT code, with a search for lower electronic states, 2 runs (80 to 81 atoms): 101 to 110 s each on 16 vCPUs (AMD EPYC, Intel Xeon).", "optB88-vdW single point on a slab in our DFT code, with a search for lower electronic states, 2 runs (80 to 81 atoms): 28 to 38 s each on 16 vCPUs (AMD EPYC).", "RPBE single point on a slab in our DFT code, with a search for lower electronic states, 2 runs (80 to 81 atoms): 28 s each on 16 vCPUs (AMD EPYC, Intel Xeon).", "rev-vdW-DF2 force constants of an adsorbate by finite differences in our DFT code (81 atoms): 85 s on 16 vCPUs (Intel Xeon)."]}